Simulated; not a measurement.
{"formula": "Ba4Mn3O7(BO3)", "space_group": "Amm2", "property": "altermagnetism and spin splitting", "method": {"name": "r²SCAN+U (U = 1.7 eV on Mn)", "program": "dft", "known_error": "Its classing of a given order agreed with a second analysis for all 137 antiferromagnets in our tests, so it is as sure as the calculated order and structure."}, "notes": ["The remaining notes are on the crystal's structure and ground state.", "In our tests on oxides, the gap in r²SCAN with a U missed measured ones by 0.5 eV on average, and was about as often too wide as too narrow.", "r²SCAN+U can choose the wrong magnetic order, or give one to a crystal that really has none."], "structure": {"cell": {"a": 3.853, "b": 16.743, "c": 7.832}, "sites": [["Ba", "4d", 0, 0.1256, -0.001], ["Ba", "4d", 0, 0.1287, 0.5], ["Mn", "2b", 0.5, 0, 0.7552], ["Mn", "4e", 0.5, 0.2412, 0.7494], ["B", "2b", 0.5, 0, 0.2031], ["O", "2a", 0, 0, 0.7255], ["O", "2b", 0.5, 0, 0.025], ["O", "4d", 0, 0.2474, 0.249], ["O", "4e", 0.5, 0.0729, 0.2837], ["O", "4e", 0.5, 0.1158, 0.7454], ["O", "4e", 0.5, 0.2476, 0.9998]], "relaxed_in": "r²SCAN+U (U = 1.7 eV on Mn)", "starting_structure": "a guess, made by putting other elements into another crystal's structure, and relaxing or resizing it with learned potentials"}, "values": {"is_altermagnet": false, "largest_spin_moment_within_a_sphere_μB": 3.35}, "ground_state": {"method": "r²SCAN+U", "program": "dft", "energy_above_hull_meV_per_atom": 9, "magnetic_order": "antiferromagnetic"}, "notes_on_the_results": {"notes": ["In the calculated order, spins are opposed in all of the Mn1–Mn1 pairs at 3.85 Å and in all of the Mn2–Mn2 pairs at 3.85 Å. An element's sites are numbered as they come in the structure. The real crystal's pattern can be another.", "It isn't an altermagnet, since a translation takes one spin's atoms to the other's, which makes the two spins' bands the same at every k-point. None of the orders that were searched is one."]}}